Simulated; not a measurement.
{"formula": "YbPdGa2", "space_group": "Cmcm", "property": "shifts of the vibrations at Γ with pressure", "method": {"name": "harmonic modes at Γ, from force constants by perturbation theory in r²SCAN, in cells with 2% less and more volume, with the shape and atoms relaxed", "program": "The DFT code, with our own scripts for the modes and their slopes", "known_error": "In our only test on a metal, Sb, the slope was nearly twice the measured one, while in 14 insulators without moments, half of 62 measured slopes, all under 10 cm⁻¹ per GPa, were met within 0.4."}, "notes": ["A Grüneisen parameter is −d ln ν/d ln V, and a slope is that times the frequency over the bulk modulus, both at zero pressure and 0 K.", "In our tests, two codes' Grüneisen parameters differed by up to 0.15 for lines above 170 cm⁻¹, and mostly by up to 0.4 for those from 90 to 150, and none under 90 was compared. For a line near 90 cm⁻¹ that pressure softens fast, they were −5.9 and −4.4.", "In our tests on 20 non-magnetic metals in r²SCAN, 1.5 times the k-points along each axis changed the highest line's Grüneisen parameter by 3% or less in 18, and by 10 and 14% in the other two.", "The k-points can move a metal's low modes far: in our tests a denser mesh raised one by half in one metal, and made a large imaginary one real in another.", "The values leave out spin–orbit coupling.", "The remaining notes are on the crystal's structure and ground state.", "r²SCAN binds trivalent Yb too weakly, by about 0.6 eV for each Yb atom beyond its usual error, and divalent YbCl₂ by 0.4, in our tests against measurement. It also puts Yb's filled 4f levels too high, which narrows the gap of a compound of divalent Yb or closes it."], "caution": "Some of these results are doubtful; see the notes after them.", "structure": {"cell": {"a": 4.387, "b": 9.977, "c": 6.702}, "sites": [["Yb", "4c", 0, 0.0849, 0.25], ["Pd", "4c", 0, 0.7962, 0.25], ["Ga", "8f", 0, 0.3695, 0.0562]], "relaxed_in": "r²SCAN", "starting_structure": "a calculated one from the Materials Project"}, "values": {"highest_mode_slope_cm-1_per_GPa": 4.4, "highest_mode_gruneisen_parameter": 1.85, "least_gruneisen_parameter_of_modes_from_50_cm-1": 1.5, "modes": [{"frequency_cm-1": 68, "symmetry": "Ag", "allowed_in": "Raman", "gruneisen_parameter": 2.7, "slope_cm-1_per_GPa": 2.1, "kinetic_energy_and_motion": "Yb 74%, Pd 17%"}, {"frequency_cm-1": 76, "symmetry": "B3g", "allowed_in": "Raman", "gruneisen_parameter": 2.1, "slope_cm-1_per_GPa": 1.8, "kinetic_energy_and_motion": "Yb 72%, Ga 22%"}, {"frequency_cm-1": 78, "symmetry": "B1u", "allowed_in": "infrared", "gruneisen_parameter": 2.2, "slope_cm-1_per_GPa": 1.9, "kinetic_energy_and_motion": "Yb 46%, Pd 35%, Ga 19%"}, {"frequency_cm-1": 78, "symmetry": "B1g", "allowed_in": "Raman", "gruneisen_parameter": 1.7, "slope_cm-1_per_GPa": 1.5, "kinetic_energy_and_motion": "Yb 65%, Ga 25%"}, {"frequency_cm-1": 96, "symmetry": "B1g", "allowed_in": "Raman", "gruneisen_parameter": 1.8, "slope_cm-1_per_GPa": 1.9, "kinetic_energy_and_motion": "Pd 55%, Yb 29%, Ga 16%"}, {"frequency_cm-1": 101, "symmetry": "B3g", "allowed_in": "Raman", "gruneisen_parameter": 1.5, "slope_cm-1_per_GPa": 1.7, "kinetic_energy_and_motion": "Pd 55%, Ga 26%, Yb 18%"}, {"frequency_cm-1": 112, "symmetry": "B3u", "allowed_in": "infrared", "gruneisen_parameter": 2.3, "slope_cm-1_per_GPa": 2.9, "kinetic_energy_and_motion": "Yb 56%, Pd 33%"}, {"frequency_cm-1": 114, "symmetry": "B1u", "allowed_in": "infrared", "gruneisen_parameter": 1.6, "slope_cm-1_per_GPa": 2.1, "kinetic_energy_and_motion": "Ga 87%"}, {"frequency_cm-1": 121, "symmetry": "B2u", "allowed_in": "infrared", "gruneisen_parameter": 1.9, "slope_cm-1_per_GPa": 2.5, "kinetic_energy_and_motion": "Ga 50%, Yb 49%"}, {"frequency_cm-1": 126, "symmetry": "Ag", "allowed_in": "Raman", "gruneisen_parameter": 1.8, "slope_cm-1_per_GPa": 2.6, "kinetic_energy_and_motion": "Pd 65%, Ga 30%"}, {"frequency_cm-1": 134, "symmetry": "Au", "allowed_in": "neither Raman nor infrared", "gruneisen_parameter": 1.9, "slope_cm-1_per_GPa": 2.9, "kinetic_energy_and_motion": "Ga 100%"}, {"frequency_cm-1": 140, "symmetry": "B2g", "allowed_in": "Raman", "gruneisen_parameter": 1.6, "slope_cm-1_per_GPa": 2.6, "kinetic_energy_and_motion": "Ga 100%"}, {"frequency_cm-1": 144, "symmetry": "B2u", "allowed_in": "infrared", "gruneisen_parameter": 2.0, "slope_cm-1_per_GPa": 3.2, "kinetic_energy_and_motion": "Pd 74%, Ga 18%"}, {"frequency_cm-1": 144, "symmetry": "B3g", "allowed_in": "Raman", "gruneisen_parameter": 1.9, "slope_cm-1_per_GPa": 3.0, "kinetic_energy_and_motion": "Ga 71%, Pd 19%"}, {"frequency_cm-1": 158, "symmetry": "B1u", "allowed_in": "infrared", "gruneisen_parameter": 1.8, "slope_cm-1_per_GPa": 3.2, "kinetic_energy_and_motion": "Ga 60%, Pd 34%"}, {"frequency_cm-1": 162, "symmetry": "B3g", "allowed_in": "Raman", "gruneisen_parameter": 2.9, "slope_cm-1_per_GPa": 5.3, "kinetic_energy_and_motion": "Ga 80%, Pd 19%"}, {"frequency_cm-1": 166, "symmetry": "Ag", "allowed_in": "Raman", "gruneisen_parameter": 2.7, "slope_cm-1_per_GPa": 5.0, "kinetic_energy_and_motion": "Ga 64%, Yb 20%, Pd 15%"}, {"frequency_cm-1": 174, "symmetry": "B3u", "allowed_in": "infrared", "gruneisen_parameter": 1.93, "slope_cm-1_per_GPa": 3.8, "kinetic_energy_and_motion": "Ga 56%, Pd 42%"}, {"frequency_cm-1": 184, "symmetry": "B1g", "allowed_in": "Raman", "gruneisen_parameter": 1.86, "slope_cm-1_per_GPa": 3.9, "kinetic_energy_and_motion": "Ga 59%, Pd 35%"}, {"frequency_cm-1": 201, "symmetry": "B2u", "allowed_in": "infrared", "gruneisen_parameter": 1.81, "slope_cm-1_per_GPa": 4.1, "kinetic_energy_and_motion": "Ga 99%"}, {"frequency_cm-1": 213, "symmetry": "Ag", "allowed_in": "Raman", "gruneisen_parameter": 1.85, "slope_cm-1_per_GPa": 4.4, "kinetic_energy_and_motion": "Ga 97%"}], "bulk_modulus_GPa": 89, "percent_change_of_axes_for_1_percent_of_volume": {"a": 0.17, "b": 0.37, "c": 0.45}}, "ground_state": {"method": "r²SCAN", "program": "dft", "energy_above_hull_meV_per_atom": 0, "magnetic_order": "none"}, "notes_on_the_results": {"notes": ["If it's really a metal, free electrons largely hide the infrared lines.", "A separate calculation of its harmonic spectrum, by frozen waves, found no imaginary mode at its own wavevectors.", "The remaining notes are on the crystal's structure and ground state.", "Spin–orbit coupling takes the ground state's density of states at the Fermi level from 0.91 to 1.90 per eV per atom. So large a change may come from a sharp peak, and is then unreliable."]}, "run_times": {"this_property": ["r²SCAN relaxation in a fixed cell, 8 runs (8 atoms, 600 k-points): from 18 s (3 steps) to 31 s (2 steps) on 16 vCPUs (Intel Xeon), summing to 3.3 min.", "r²SCAN DFPT Γ-point phonons with their ground state, 3 runs (8 atoms, 600 k-points): 18 to 23 min each on 16 vCPUs (Intel Xeon), summing to 60 min.", "Together these used 17 vCPU-hours."]}}